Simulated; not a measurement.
{"material": "Pd2Al3", "structure_type": "D513", "space_group": "P-3m1 (164)", "method": "Plane-wave PAW DFT, on a perfect, fully ordered crystal. r²SCAN, PBEsol and RPBE each relaxed it at 0 K within its space group, and searched its primitive cell for a lower electronic or magnetic state. Each keeps its own lattice. The main method is r²SCAN, whose lattice and moments any further method takes, with no such search. Spin–orbit coupling is left out unless it's named. The linearised Boltzmann equation was solved with harmonic phonons and their couplings from density-functional perturbation theory. It leaves out thermal expansion, anharmonicity, defects, and scattering by other electrons or by spins. A mean resistivity is that of the mean conductivity. A mean free path is the Fermi surface's ρλ over the resistivity, unless it's weighted by the current.", "lab_check": "This method missed its lab check. At room temperature the main method differed from the measured phonon-limited resistivities of 10 compounds by a factor of 1.6 on average (7 too low). Studies of one compound can differ by 70%. It differed from 16 less certain values, most of which include defects' resistance, by a factor of 1.9 on average (15 too low).", "conventional_cell_by_method": {"r²SCAN": {"a_A": 4.2179, "c_A": 5.1622}, "PBEsol": {"a_A": 4.206, "c_A": 5.1489}, "RPBE": {"a_A": 4.2769, "c_A": 5.238}}, "primitive_cell_in_r²SCAN": {"vectors_A": [[4.2179, 0.0, 0.0], [-2.109, 3.6528, 0.0], [0.0, 0.0, 5.1622]], "fractional_sites": [["Al", 0.0, 0.0, 0.0], ["Al", 0.3333, 0.6667, 0.6458], ["Al", 0.6667, 0.3333, 0.3542], ["Pd", 0.3333, 0.6667, 0.157], ["Pd", 0.6667, 0.3333, 0.843]]}, "by_method": {"r²SCAN": {"resistivity_uohm_cm": {"295 K": {"along a": 5.56, "along c": 7.7, "mean": 6.13}, "373 K": {"along a": 7.27, "along c": 10.1, "mean": 8.02}, "673 K": {"along a": 13.6, "along c": 18.9, "mean": 15.0}}, "at_295_K": {"mean_free_path_nm": {"along a": 23.2, "along c": 25.4}, "current_weighted_mean_free_path_nm": {"along a": 25.1, "along c": 27.9}}, "on_the_0_K_Fermi_surface": {"electron_phonon_coupling": 0.196, "transport_coupling": {"along a": 0.205, "along c": 0.184}, "log_mean_phonon_meV": 21.7, "squared_plasma_energy_eV2": {"along a": 39.6, "along c": 25.4}}}, "PBEsol": {"resistivity_uohm_cm": {"295 K": {"along a": 5.67, "along c": 7.64, "mean": 6.2}, "373 K": {"along a": 7.4, "along c": 10.0, "mean": 8.1}, "673 K": {"along a": 13.8, "along c": 18.7, "mean": 15.1}}, "at_295_K": {"mean_free_path_nm": {"along a": 22.3, "along c": 24.3}, "current_weighted_mean_free_path_nm": {"along a": 24.1, "along c": 26.7}}, "on_the_0_K_Fermi_surface": {"electron_phonon_coupling": 0.193, "transport_coupling": {"along a": 0.202, "along c": 0.181}, "log_mean_phonon_meV": 21.2, "squared_plasma_energy_eV2": {"along a": 38.5, "along c": 25.4}}}, "RPBE": {"resistivity_uohm_cm": {"295 K": {"along a": 6.49, "along c": 8.82, "mean": 7.12}, "373 K": {"along a": 8.44, "along c": 11.5, "mean": 9.26}, "673 K": {"along a": 15.7, "along c": 21.4, "mean": 17.3}}, "at_295_K": {"mean_free_path_nm": {"along a": 19.7, "along c": 21.1}, "current_weighted_mean_free_path_nm": {"along a": 21.3, "along c": 23.1}}, "on_the_0_K_Fermi_surface": {"electron_phonon_coupling": 0.213, "transport_coupling": {"along a": 0.222, "along c": 0.2}, "log_mean_phonon_meV": 19.9, "squared_plasma_energy_eV2": {"along a": 37.3, "along c": 24.7}}}, "r²SCAN with spin–orbit coupling": {"resistivity_uohm_cm": {"295 K": {"along a": 5.64, "along c": 8.04, "mean": 6.27}, "373 K": {"along a": 7.38, "along c": 10.5, "mean": 8.19}, "673 K": {"along a": 13.8, "along c": 19.7, "mean": 15.3}}, "at_295_K": {"mean_free_path_nm": {"along a": 23.0, "along c": 25.0}, "current_weighted_mean_free_path_nm": {"along a": 24.7, "along c": 27.4}}, "on_the_0_K_Fermi_surface": {"electron_phonon_coupling": 0.196, "transport_coupling": {"along a": 0.205, "along c": 0.184}, "log_mean_phonon_meV": 21.7, "squared_plasma_energy_eV2": {"along a": 39.1, "along c": 24.4}}}}, "mean_resistivity_at_295_K": {"range_across_methods_as_percent_of_their_mean": 15.0, "over_copper's_in_the_same_functional": {"r²SCAN": 3.7, "PBEsol": 3.82, "RPBE": 3.82, "r²SCAN with spin–orbit coupling": 3.78}}, "convergence_in_r²SCAN_at_295_K": {"meshes": {"electrons": [16, 16, 12], "phonons": [4, 4, 3], "scattering": [16, 16, 12]}, "compared_with": "only a scattering mesh of half the divisions", "largest_change_of_the_resistivity_along_an_axis_percent": -0.2}, "run_times": ["r²SCAN relaxation of the crystal, with a search for lower electronic states, in the DFT code (5 atoms): 51 s on 16 vCPUs (AMD EPYC).", "PBEsol relaxation of the crystal, with a search for lower electronic states, in the DFT code (5 atoms): 40 s on 32 vCPUs (AMD EPYC).", "RPBE relaxation of the crystal, with a search for lower electronic states, in the DFT code (5 atoms): 40 s on 32 vCPUs (AMD EPYC).", "r²SCAN phonons and phonon-limited resistivity, in the DFT code, 2 runs (5 atoms): 549 to 671 s each on 32 vCPUs (AMD EPYC).", "PBEsol phonons and phonon-limited resistivity, in the DFT code, 2 runs (5 atoms): 409 to 423 s each on 32 vCPUs (AMD EPYC).", "RPBE phonons and phonon-limited resistivity, in the DFT code, 2 runs (5 atoms): 441 to 498 s each on 32 vCPUs (AMD EPYC).", "r²SCAN with spin–orbit coupling phonons and phonon-limited resistivity, in the DFT code, 2 runs (5 atoms): 2,696 to 3,286 s each on 32 vCPUs (AMD EPYC)."]}